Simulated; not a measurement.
{"formula": "CeBiNSe2", "space_group": "P4/nmm", "property": "one free layer's structure and bands, and the energy to peel it off the crystal", "method": {"name": "r²SCAN+rVV10, with HSE06 for the gap that is marked so", "program": "dft", "known_error": "In our tests its exfoliation energies lay within the wide scatter of measurements for three crystals and 35% under the one measurement for a fourth, the gaps of 11 monolayers were on average a fifth narrower than tunnelling spectra give on a substrate (which itself narrows them), and the ionisation energies of three dichalcogenides were within 0.15 eV of the usual values on a substrate, so that with the narrow gaps their affinities came out 0.4 to 0.6 eV too large, while wide-gap BN's ionisation energy was 1.5 eV too small. Those tests were all without HSE06."}, "notes": ["The layer's other figures leave out spin–orbit coupling.", "The layer was relaxed with about 14 Å of vacuum between its images, keeping its symmetry, and wasn't tested for distortions or unstable vibrations. Its cell is converged to about 0.3% by its stress, with any steps made between relaxations in fixed cells.", "The space group and the ground state are the bulk crystal's, as are the sizes of the errors in the later notes, though their warnings about the method hold for the layer too.", "The remaining notes are on the crystal's structure and ground state.", "The ground state's two gaps alone don't show whether spin–orbit coupling has inverted the bands.", "Without spin–orbit coupling, the gap in r²SCAN+rVV10 of a compound of Pb, Bi or Po can be far wider than the real one, as it is in PbTe and Bi₂Te₃.", "With spin–orbit coupling a gap in r²SCAN+rVV10 is usually too narrow, unless the bands are inverted, so it needn't be nearer the real one than the gap without."], "caution": "Some of these results are doubtful; see the notes after them.", "values": {"exfoliation_energy_meV_per_Å2": 33.6, "exfoliation_energy_meV_per_atom": 55, "layer_band_gap_eV": 1.01, "layer_gap_is_direct": true, "layer_valence_top_at": "a point near X", "layer_conduction_bottom_at": "a point near X", "layer_band_gap_hse06_eV": 1.19, "layer_band_gap_with_spin_orbit_eV": 0.29, "layer_ionisation_energy_eV": 5.24, "layer_electron_affinity_eV": 4.23, "layer_magnetic_order": "none", "layer_thickness_between_outermost_nuclei_Å": 11.84, "layer_strain_when_freed_percent": -0.4, "layer_spacing_in_the_crystal_Å": 14.67, "shortest_contact_between_layers_Å": 3.48}, "structure": {"free_layer": {"layer_group_in_its_standard_setting": "p4/nmm", "cell": {"a": 4.02, "b": 4.02, "gamma": 90.0}, "columns": ["element", "x", "y", "height_Å"], "atoms": [["Ce", 0.5, 0.5, -1.115], ["Ce", 0.0, 0.0, 1.115], ["Bi", 0.0, 0.0, -5.315], ["Bi", 0.5, 0.5, 5.315], ["N", 0.0, 0.5, 0.0], ["N", 0.5, 0.0, 0.0], ["Se", 0.5, 0.5, -5.92], ["Se", 0.0, 0.0, -2.68], ["Se", 0.5, 0.5, 2.68], ["Se", 0.0, 0.0, 5.92]], "relaxed_in": "r²SCAN+rVV10"}, "bulk_crystal": {"origin_choice": 2, "cell": {"a": 4.035, "c": 14.668}, "sites": [["Ce", "2c", 0.25, 0.25, 0.0755], ["Bi", "2c", 0.25, 0.25, 0.6372], ["N", "2a", 0.75, 0.25, 0], ["Se", "2c", 0.25, 0.25, 0.4002], ["Se", "2c", 0.25, 0.25, 0.8176]], "relaxed_in": "r²SCAN+rVV10", "starting_structure": "a calculated one, made by putting other elements into a structure from the Materials Project or the Crystallography Open Database and relaxing it with the learned potential PET-OMat"}}, "ground_state": {"method": "r²SCAN+rVV10", "program": "dft", "energy_above_hull_meV_per_atom": 30, "magnetic_order": "none"}, "notes_on_the_results": {"notes": ["Where the edges lie is less sure than the gap, since other valleys may come close.", "In HSE06, by the DFT code, at the same positions and without spin–orbit coupling, the layer's gap is 1.19 eV, direct or nearly so. The crystal's gap in HSE06 is 0.99 eV.", "In the DFT code's r²SCAN+rVV10, the layer's gap is 0.29 eV with spin–orbit coupling and 1.01 eV without. The gaps alone don't show whether it has inverted the bands.", "The shortest contact between the crystal's layers is Bi–Se, which may be partly a chemical bond, unlike those in the van der Waals crystals of our tests."]}, "run_times": {"this_property": ["r²SCAN+rVV10 single point, 8 runs (10 atoms): from 6 s (25 k-points, cell with vacuum) to 22 s (64 k-points, cell with vacuum) on 4 vCPUs, summing to 1.9 min.", "r²SCAN+rVV10 single point (10 atoms, 192 k-points): 12 s on 16 vCPUs (Intel Xeon).", "r²SCAN+rVV10 relaxation in a fixed cell, 3 runs (10 atoms, 64 k-points, cell with vacuum, 5 steps): 10 to 13 s each on 16 vCPUs (Intel Xeon), summing to 35 s.", "r²SCAN+rVV10 single point with band energies, 5 runs (10 atoms, cell with vacuum): from 6 s (36 k-points, bands at 35 k-points) to 20 s (32 k-points, bands at 34 k-points) on 16 vCPUs, summing to 74 s.", "r²SCAN+rVV10 single point with band energies, 7 runs (10 atoms, cell with vacuum): from 8 s (36 k-points, bands at 8 k-points) to 38 s (32 k-points, bands at 28 k-points) on 4 vCPUs, summing to 2.0 min.", "HSE06 single point with band energies, 2 runs (10 atoms, bands at 4 k-points): 3.8 min (98 k-points) and 4.9 min (50 k-points) on 16 vCPUs (Intel Xeon).", "HSE06 single point (10 atoms, 98 k-points): 76 s on 16 vCPUs (Intel Xeon).", "r²SCAN+rVV10+SOC single point with band energies, 2 runs (10 atoms, 25 k-points, cell with vacuum): 18 s (with a search for the band edges over many further k-points) and 21 s (bands at 13 k-points) on 16 vCPUs (Intel Xeon).", "Together these used 3.6 vCPU-hours."]}}